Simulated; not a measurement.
{"formula": "CuAl2O4", "space_group": "I4_1/amd", "property": "relaxed structure and ground state", "method": {"name": "r²SCAN+rVV10", "program": "dft", "in_general": "The crystal is relaxed with density functional theory in a plane-wave PAW code, using r²SCAN+rVV10, with spin. That is r²SCAN, a meta-GGA functional, with the nonlocal rVV10 term for dispersion forces. DFT starts from a learned potential's guess (PET-MAD or PET-OMat) where that lies near the starting structure, and from the starting structure too where the guess goes far. A few collinear magnetic orders are tried wherever a moment survives, and the relaxation keeps the starting symmetry unless such an order lowers it. All this is at 0 K, for perfectly ordered crystals, without zero-point energy, spin–orbit coupling or a Hubbard U.", "caveats": ["It is calculated as a normal spinel, with all the Cu on the tetrahedral sites. Real samples are partly inverted."]}, "caution": "Some of these results are doubtful; see the notes after them.", "structure": {"origin_choice": 2, "cell": {"a": 5.848, "c": 7.584}, "sites": [["Cu", "4a", 0, 0.75, 0.125], ["Al", "8d", 0, 0, 0.5], ["O", "16h", 0, 0.0382, 0.2523]], "relaxed_in": "r²SCAN+rVV10", "starting_structure": "a calculated one from the Materials Project", "before_relaxation": {"space_group": "Fd-3m", "origin_choice": 2, "cell": {"a": 8.062}, "sites": [["Cu", "8a", 0.125, 0.125, 0.125], ["Al", "16d", 0.5, 0.5, 0.5], ["O", "32e", 0.2645, 0.2645, 0.2645]]}}, "values": {"volume_Å3_per_atom": 9.26, "density_g_per_cm3": 4.65, "formation_energy_eV_per_atom": -2.567, "cohesive_energy_eV_per_atom": 5.86, "band_gap_eV": 0.48, "least_direct_gap_eV": 0.48, "magnetic_order": "antiferromagnetic", "net_spin_moment_μB_per_formula_unit": 0.0, "largest_atomic_spin_moment_μB": 0.69}, "notes_on_the_results": {"notes": ["Relaxed CuAl₂O₄: space group I4_1/amd, 14 atoms in the primitive cell, 9.26 Å³ per atom, 4.65 g/cm³", "The crystal began in space group Fd-3m with 14 atoms in the primitive cell, and lost some of that symmetry.", "Neighbours: Cu has 4 O at 1.94 Å [CuO₄ tetrahedron, angles 104 to 120°]. Al has 6 O (2 at 1.89 and 4 at 1.92 Å) [AlO₆ octahedron, angles 81 to 99°]. O has 3 Al (1 at 1.89 and 2 at 1.92 Å) and 1 Cu at 1.94 Å. The shortest Al–Al distance is 2.81 Å, Cu–Al 3.20 Å and Cu–Cu 3.48 Å.", "Formation energy: −2.567 eV per atom, from fcc Cu (space group Fm-3m), fcc Al (space group Fm-3m) and O₂ molecules.", "Cohesive energy: 5.86 eV per atom, from free atoms. The elements' own are Cu 4.13, Al 3.74, O 2.85.", "Magnetism: antiferromagnetic, with no net moment. Spins are opposed in 3/4 of the Cu–Cu pairs at 3.48 Å. The spins form (120) layers 1.3 Å apart, two up and two down. In the usual cubic axes of the undistorted crystal, they are (310) layers. The moments within atomic spheres, whose radii are about 0.4 of each atom's shortest bond and so grow with it, are Cu ±0.69, O ±0.05 μB.", "This is the lowest state found from 15 collinear starts. On the structure to which parallel spins first relaxed, rougher runs with fewer k-points give the states these energies in meV per Cu, by the share of Cu–Cu pairs that are opposed: this order (3/4 at 3.49 Å and 5/12 at 6.68 Å), −14.3; 1/4 at 3.49 Å and 3/4 at 6.68 Å, −1.2; parallel, 0; 3/4 at 3.49 Å and 1/4 at 6.68 Å, +1.3; all at 3.49 Å and all at 6.68 Å, +28. With each relaxed and with the full k-points, this state lies 1.9 meV per Cu below parallel spins. The list leaves out further states, from +10.4 up.", "The starting symmetry leaves electrons in a partly filled degenerate level, which this order's lower symmetry splits. Parallel spins weren't found with the same distortion, so the small difference between the two may hold more than a coupling of the spins, and isn't counted as one.", "Band gap (r²SCAN+rVV10): 0.48 eV, direct. That is in the zone of the magnetic cell, which is 4 times as large as the crystal's primitive cell and folds its bands."]}, "run_times": {"this_calculation": ["r²SCAN+rVV10 single point, 2 runs (14 atoms, spin-polarised): 11 s (5×5×5 k-mesh, light settings) and 25 s (4×4×4 k-mesh) on 4 vCPUs.", "r²SCAN+rVV10 relaxation, 8 runs (spin-polarised): from 5 s (14 atoms, 7×7×7 k-mesh, 5 steps) to 2.0 min (56 atoms, 80 k-points, 5 steps) on 16 vCPUs, summing to 6.4 min.", "r²SCAN+rVV10 single point, 12 runs (14 atoms, light settings): from 4 s (5×5×5 k-mesh) to 28 s (5×5×5 k-mesh, spin-polarised) on 4 vCPUs, summing to 1.7 min.", "r²SCAN+rVV10 single point, 10 runs (spin-polarised): from 4 s (28 atoms, 108 k-points, light settings) to 31 s (56 atoms, 80 k-points) on 16 vCPUs, summing to 3.2 min.", "r²SCAN+rVV10 single point with band energies, 2 runs (56 atoms, 80 k-points, spin-polarised): 20 s (bands at 4 k-points) and 52 s (bands at 70 k-points) on 16 vCPUs (AMD EPYC).", "Together these used 3.0 vCPU-hours."]}}